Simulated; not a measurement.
{"formula": "In4AsSe3", "space_group": "I4/mmm", "property": "plasma frequency and Fermi velocity", "method": {"name": "r²SCAN+rVV10", "program": "The DFT code and BoltzTraP2 26.3.1", "known_error": "In our tests on 28 metals, its plasma frequencies missed the measured ones by 13% in the median and were mostly too high, most of all in the magnets Fe and FeSn, at 1.7 and 2.6 times the measured."}, "notes": ["BoltzTraP2 interpolated the bands from 278 irreducible k-points. The sums over the Fermi surface are at 300 K, without spin–orbit coupling. The plasma frequency is Drude's, unscreened. All electrons are taken to have one mean free path λ, which isn't calculated. Correlations that make electrons heavier are left out."], "values": {"plasma_frequency_eV": 6.22, "rms_fermi_velocity_1e5_m_per_s": 10.4, "resistivity_times_mean_free_path_1e-16_ohm_m2": 13.6, "lowest_plasma_frequency_eV": 5.91, "highest_plasma_frequency_eV": 6.37, "resistivity_times_mean_free_path_along_best_axis_1e-16_ohm_m2": 12.8, "resistivity_times_mean_free_path_along_worst_axis_1e-16_ohm_m2": 15.5}, "structure": {"cell": {"a": 5.763, "c": 11.574}, "sites": [["In", "4c", 0, 0.5, 0], ["In", "4e", 0, 0, 0.2434], ["As", "2a", 0, 0, 0], ["Se", "2b", 0, 0, 0.5], ["Se", "4d", 0, 0.5, 0.25]], "relaxed_in": "r²SCAN+rVV10", "starting_structure": "a calculated one from the Alexandria database"}, "ground_state": {"method": "r²SCAN+rVV10", "program": "dft", "energy_above_hull_meV_per_atom": 80, "magnetic_order": "none"}, "notes_on_the_results": {"notes": ["The plasma frequency is 6.37 eV in the ab plane and 5.91 along c, with a root mean square of 6.22. On their own k-mesh, these sums have 0.33 states per eV and atom at the Fermi level.", "The resistivity times λ is 12.8 × 10⁻¹⁶ Ω m² in the ab plane and 15.5 along c, with a harmonic mean of 13.6."]}, "run_times": {"this_property": ["r²SCAN+rVV10 single point with band energies (8 atoms, 245 k-points, bands at 46 k-points): 15 s on 4 vCPUs (AMD EPYC).", "r²SCAN+rVV10 single point with band energies, 4 runs (8 atoms, 245 k-points): from 9 s (bands at 105 k-points) to 18 s (bands at 320 k-points) on 16 vCPUs (AMD EPYC), summing to 52 s.", "BoltzTraP2, band interpolation and Boltzmann transport, 3 runs (8 atoms, 4 bands): from 10 s (46 irreducible k-points) to 13 s (278 irreducible k-points) on 4 vCPUs (AMD EPYC), summing to 33 s.", "Together these used 17 vCPU-minutes."]}}